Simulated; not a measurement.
{"formula": "Sr2Pd3Bi", "space_group": "R-3m", "property": "optical response and colour of a metal", "method": {"name": "r²SCAN", "program": "dft", "known_error": "In our tests on 21 metals, its reflectance near 633 nm missed the measured one by 4 percentage points in the median, but by 19 to 28 in copper, TiN and AuAl₂, and in an earlier test by 38 in VN."}, "notes": ["The spectrum is that of independent particles, without local fields or spin–orbit coupling. The free electrons' damping isn't calculated, but taken as 0.1 eV. The transitions between bands are smeared by 0.1 eV, and their lifetimes, which would smooth peaks and dips, are left out.", "A reflectance is a flat surface's at normal incidence, and the colour is that of its mirror reflection in daylight. They and ε are means over polarisations. The film is free-standing and has that mean ε, and the sunlight is AM1.5G. The sphere is far smaller than the wavelength, and a value for a range is a mean over photon energy. The dip is the lowest clear local minimum from 390 to 750 nm, and its place is only rough.", "The lowest plasmon is taken as the first energy at which ε₁ rises through zero with an ε₂ under 2, or under 5 if that zero is sharp. The strongest peak of energy loss can lie far higher. Over 8 eV ε₁ often grazes zero, so the plasmon can be many eV wide, and another zero could have counted. Its energy hasn't been tested against measurement."], "structure": {"cell": {"a": 5.839, "c": 13.936}, "sites": [["Sr", "6c", 0, 0, 0.378], ["Pd", "9d", 0.5, 0, 0.5], ["Bi", "3a", 0, 0, 0]], "relaxed_in": "r²SCAN", "starting_structure": "a calculated one from the Alexandria database"}, "values": {"unscreened_plasma_energy_of_free_electrons_eV": 4.29, "least_unscreened_plasma_energy_over_polarisations_eV": 3.59, "polarisation_of_plasmon_and_onset": "along c", "lowest_plasmon_eV": 10.17, "interband_onset_eV": null, "reflectance_percent": {"450 nm": 51, "550 nm": 59, "633 nm": 59, "650 nm": 58}, "permittivity_at_633_nm": {"ε1": -5.9, "ε2": 14}, "dip_in_reflectance": {"wavelength_nm": 700, "reflectance_percent": 55}, "interband_ε2": {"0.5 eV": 54, "0.75 eV": 41, "1 eV": 44, "1.25 eV": 25, "1.5 eV": 15, "2 eV": 13, "3 eV": 6.0, "5 eV": 5.9}, "plasmonic_quality_−ε1/ε2_at_633_nm": 0.43, "colour_CIELAB": {"L*": 81, "a*": -2, "b*": 7, "C*": 7}, "sunlight_absorbed_by_an_opaque_piece_percent": 39, "daylight_through_a_10_nm_film_percent": 37, "width_of_hyperbolic_range_eV": 0.0, "absorption_of_a_small_sphere_in_water_um2_per_um3": {"400 to 700 nm": 28, "700 to 1350 nm": 6.8}, "mean_interband_ε2_from_800_to_2500_nm": 35}, "ground_state": {"method": "r²SCAN", "program": "dft", "energy_above_hull_meV_per_atom": 96, "magnetic_order": "none"}, "notes_on_the_results": {"notes": ["The free electrons' plasma energy is 4.29 eV (3.6 across c and 5.4 along c). The plasmon is given for light polarised along c, where the crystal conducts best. That polarisation's ε₁ first rises through zero at 4.44 eV, but with an ε₂ of 4.4 that is too damped to count as a plasmon. With such a loss a zero counts only if its width is under a fifth of its energy, and this one's width is 2.20 eV. The lowest zero that is sharp, or has little loss, is the plasmon at 10.17 eV.", "For light polarised along c, the ε₂ of the transitions between bands is already over 1 at 0.3 eV, the lowest energy that is looked at, so no onset is given. A clear window, in which it stays under 1 just above the plasmon, is looked for only where the plasmon lies under 5 eV.", "At 633 nm, by axis, ε is −0.26 + 15i across c and −17 + 11i along c. Depending on the polarisation, it reflects 49% across c and 79% along c, a contrast of 30 points.", "The absorption of a small sphere of it in water has no strong, clear peak between 0.5 and 5 eV, but rises to 68 μm² per μm³ by 5 eV. The sphere's plasmon needs ε₁ near −3.5 and a small ε₂.", "From 5.53 eV to 7.45 eV, ε₁ is negative for one polarisation and positive for another, and that is the widest of several such stretches. But to count as hyperbolic it has to be larger in size than ε₂ in both, and no such range is 0.05 eV wide. Within that stretch it comes nearest at 6.88 eV, where ε is 0.48 + 3.6i across c and −0.59 + 3.1i along c."]}, "run_times": {"this_property": ["r²SCAN single point with independent-particle optics (6 atoms, 448 k-points, 112-point k-mesh for the optics, 109 bands, k·p interpolation between the k-points): 53 s on 4 vCPUs (AMD EPYC)."]}}